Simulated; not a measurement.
{"formula": "NiCo3(PO4)4", "space_group": "Pm", "property": "Bader charges", "method": {"name": "r²SCAN+U (U = 2.4 eV on Ni and 2.3 eV on Co), with Bader's analysis of the density", "program": "our DFT code", "known_error": "In our tests on over 100 crystals, our DFT code's and VASP's mean charges of an element differed by 0.01 e in the median, and by about 0.3 e at most, in perchlorates, where our DFT code's match a calculation with all the electrons."}, "notes": ["Sites are numbered by element in the order of the structure's list, and are given only where an element's atoms differ by 0.05 e or more.", "A Bader charge is not an oxidation state: in a salt it's usually smaller, and in an alloy it also counts how the atoms share the space.", "Our own script averages the atoms' charges, and gives any maximum of the density on a bond between two like atoms of a non-metal or metalloid to those atoms.", "The remaining notes are on the crystal's structure and ground state.", "In our tests on oxides, the gap in r²SCAN with a U missed measured ones by 0.5 eV on average, and was about as often too wide as too narrow.", "r²SCAN+U can choose the wrong magnetic order, or give one to a crystal that really has none."], "structure": {"cell": {"a": 4.763, "b": 5.758, "c": 9.566, "beta": 89.92}, "sites": [["Ni", "1a", 0.018, 0, 0.0015], ["Co", "1a", 0.3899, 0, 0.5092], ["Co", "1b", 0.5039, 0.5, 0.0496], ["Co", "1b", 0.8878, 0.5, 0.5473], ["P", "1a", 0.5614, 0, 0.1821], ["P", "1a", 0.8268, 0, 0.6899], ["P", "1b", 0.0563, 0.5, 0.8684], ["P", "1b", 0.3253, 0.5, 0.3691], ["O", "1a", 0.1415, 0, 0.6601], ["O", "1a", 0.2413, 0, 0.161], ["O", "1a", 0.5954, 0, 0.3418], ["O", "1a", 0.7753, 0, 0.8473], ["O", "1b", 0.1037, 0.5, 0.7106], ["O", "1b", 0.2837, 0.5, 0.2111], ["O", "1b", 0.64, 0.5, 0.3986], ["O", "1b", 0.7421, 0.5, 0.8961], ["O", "2c", 0.1734, 0.291, 0.4388], ["O", "2c", 0.2096, 0.2905, 0.9381], ["O", "2c", 0.7134, 0.2094, 0.1147], ["O", "2c", 0.6743, 0.2083, 0.6187]], "relaxed_in": "r²SCAN+U (U = 2.4 eV on Ni and 2.3 eV on Co)", "starting_structure": "a calculated one from the Alexandria database"}, "values": {"mean_charges_e": {"Ni": 1.56, "Co": 1.85, "P": 3.87, "O": -1.41}, "charges_of_unlike_sites_e": {"O1": -1.42, "O2": -1.33, "O3": -1.38, "O4": -1.38, "O5": -1.41, "O6": -1.41, "O7": -1.41, "O8": -1.41, "O9": -1.44, "O10": -1.4, "O11": -1.44, "O12": -1.44}, "mean_basin_volumes_Å3": {"Ni": 8.2, "Co": 7.9, "P": 2.8, "O": 13.7}}, "ground_state": {"method": "r²SCAN+U", "program": "our DFT code", "energy_above_hull_meV_per_atom": 82, "magnetic_order": "antiferromagnetic", "kind_of_order_is_decided_in_this_method": false}, "run_times": {"this_property": ["Our DFT code, r²SCAN+U single point with Bader charges (48 atoms, 84 k-points, spin-polarised): 3.7 min on 16 vCPUs (AMD EPYC)."]}}